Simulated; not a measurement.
{"formula": "Sr6SeS5", "space_group": "C2/m", "property": "point defect", "of": {"defect": "F on Se's site"}, "method": {"name": "DD-RSH-CAM supercell at one k-point, with the atoms held where r²SCAN+rVV10 left them after a search in PBEsol, and corrected for its size", "program": "VASP 6.6.1, with our DFT code for the band gap and the permittivities, and pydefect 0.10.1 for the correction", "known_error": "Seventeen donors' levels were 0.19 eV from measured ones on average, but the six deeper than 0.1 eV were 0.4 off and the worst 1.7."}, "notes": ["Charges from +1 to −1 were calculated, in a supercell of 48 atoms whose images lie 11.3 Å apart. There, at one mean-value k-point, away from Γ, VASP relaxed eleven defect structures with PBEsol, and then, with r²SCAN+rVV10, the best at each charge that the defect held. A relaxation stops, often at its first step in the second functional, once it is predicted to gain under 4 meV more in the first or 8 meV in the second, and that gain is counted. One that runs out of steps may have up to 50 meV left. The size correction (after Kumagai and Oba) uses a static permittivity of 10.3.", "Only the nearest neighbours are listed, so longer bonds may be left out.", "The remaining notes are on the crystal's structure and ground state.", "The gap in r²SCAN+rVV10 is typically 20 to 30% too narrow, by our tests."], "values": {"host_band_gap_eV": 4.15, "stable_charges": [1, 0], "transition_levels": [{"charges": "+1/0", "above_valence_band_eV": 3.77, "below_conduction_band_eV": 0.38}]}, "structure": {"cell": {"a": 7.416, "b": 12.844, "c": 7.414, "beta": 109.48}, "sites": [["Sr", "4i", 0.2543, 0, 0.7466], ["Sr", "8j", 0.2464, 0.3306, 0.7477], ["Se", "2a", 0, 0, 0], ["S", "2d", 0, 0.5, 0.5], ["S", "4g", 0, 0.3333, 0], ["S", "4h", 0, 0.1659, 0.5]], "relaxed_in": "r²SCAN+rVV10", "starting_structure": "a calculated one from the Alexandria database"}, "ground_state": {"method": "r²SCAN+rVV10", "program": "our DFT code", "energy_above_hull_meV_per_atom": 4, "magnetic_order": "none"}, "notes_on_the_results": {"notes": ["VASP then ran DD-RSH-CAM on three of the defect's structures and on the perfect cell, with the atoms held. Those are the states that were stable in r²SCAN or might become so, and the hybrid hasn't tested any other charge. The valence-band top is the perfect cell's highest level, moved by r²SCAN's step from its k-point to the true top, and the gap of 4.1 eV is DD-RSH-CAM's by our DFT code. DD-RSH-CAM's share of exact exchange falls from 100% at short range to 23% at long range, which is the inverse of the crystal's electronic permittivity, and is half way between at 0.4 Å.", "As the Fermi level rises through the gap, the defect's charge goes from +1 to 0. (+1/0) lies 3.77 eV above the valence-band top and 0.38 eV below the conduction-band bottom. No negative state was found to be stable in the gap (though the crossing (0/−1) lies only 0.12 eV inside the conduction band).", "Counting from the valence-band top, the study from r²SCAN+rVV10's energies, in HSE06's gap of 3.4 eV, has (+1/0) at 3.21 eV. That puts (+1/0) 0.14 eV below HSE06's conduction-band bottom.", "At a charge of +1, it has 3 Sr at 2.63 to 2.67 Å, where Se had 6 Sr at 3.07 Å (of which 3 Sr are now 3.54 Å away), and lies 0.6 Å off the site. At a charge of 0, with one unpaired electron and 71% of the atoms' spin on three Sr and one F, it has 3 Sr at 2.44 Å, where Se had 6 Sr at 3.07 Å (of which 3 Sr are now 3.94 Å away), and lies 1.3 Å off the site.", "At a charge of −1 the extra electrons spread widely from each of the search's usual starting structures that settled in PBEsol, whose conduction band lies too low. So three distorted starting structures were relaxed again at a k-point where that band lies 0.40 eV higher. The lowest structure that kept those electrons localised was relaxed in r²SCAN+rVV10 at the usual k-point, and kept them there too."]}, "run_times": {"this_property": ["Our DFT code, r²SCAN DFPT permittivity and Born charges with their ground state (12 atoms, 3×3×3 k-mesh, further k-points of its own for the field's response): 16 s on 16 vCPUs (AMD EPYC).", "Our DFT code, RPA@r²SCAN dielectric matrix at one q-point with its ground state (12 atoms, 3 k-points, 1,389 empty bands, 150 eV screening cutoff): 30 s on 16 vCPUs (AMD EPYC).", "Our DFT code, DD-RSH-CAM single point (12 atoms, 3×3×3 k-mesh): 49 s on 16 vCPUs (AMD EPYC).", "Our DFT code, DD-RSH-CAM's screened stand-in single point with band energies, 2 runs (12 atoms, 3×3×3 k-mesh): 56 s (bands at 1 k-point) and 62 s (bands at 3 k-points) on 16 vCPUs (AMD EPYC).", "Our DFT code, r²SCAN single point, 2 runs (12 atoms): 9 s (3×3×3 k-mesh) and 21 s (5×5×5 k-mesh) on 4 vCPUs (AMD EPYC).", "Our DFT code, r²SCAN single point with band energies (12 atoms, 3×3×3 k-mesh, bands at 77 k-points): 9 s on 16 vCPUs (AMD EPYC).", "Our DFT code, r²SCAN single point with band energies, 2 runs (12 atoms, 3×3×3 k-mesh): 11 s (bands at 17 k-points) and 13 s (bands at 18 k-points) on 4 vCPUs (AMD EPYC).", "Our DFT code, HSE06 single point with band energies, 2 runs (12 atoms, 3×3×3 k-mesh): 45 s (bands at 3 k-points) and 54 s (bands at 1 k-point) on 16 vCPUs (AMD EPYC).", "Our DFT code, r²SCAN single point with band energies (12 atoms, 4×4×4 k-mesh, bands at 4 k-points): 11 s on 4 vCPUs (AMD EPYC).", "Our DFT code, r²SCAN DFPT Γ-point phonons, permittivity and Born charges with their ground state (12 atoms, 3×3×3 k-mesh, further k-points of its own for the field's response): 36 s on 16 vCPUs (AMD EPYC).", "pydefect, finite-size charge corrections, 12 runs: 2 to 3 s each on 4 vCPUs, summing to 25 s.", "Its runs, timed or not, include those on the perfect crystal, and the semilocal search for the defect's structures."]}}